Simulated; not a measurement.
{"series": "Films of CuAu (space group P4/mmm) with diffuse faces", "what_changes": "the face and the current's direction", "about": "These values are gathered from the members' own records, and the series may have further members that aren't given here. A pair of members is compared in the methods that have both. The methods disagree on it if two put it in opposite orders, each by more than any stated margin, and it's otherwise too close to tell if one is within that margin. Signs are counted likewise. A percentage is null where the mean size is within the margin. Agreement between methods doesn't show that they're right.", "quantities": [{"quantity": "the resistivity at 10 nm and 295 K, in µΩ cm", "methods_and_checks": ["Plane-wave PAW DFT, on perfect crystals, each at its functional's own 0 K lattice. Each film or square line is a flawless single crystal at 295 K, with the bulk's bands, and with walls that are assumed to scatter every electron diffusely. Grain boundaries, liners, surface states and confinement are left out, so the narrowest widths only show that model's limit. It's solved in the relaxation-time approximation, in which each state takes the transport time of the nearest patch of the Fermi surface in the bulk's full Boltzmann solution for scattering by phonons. A mean is over 192 evenly spread orientations, as for long grains in series. This model passed its lab check on elemental metals' films. With diffuse faces the main method differed from 16 measured rises in resistivity of thin single-crystal films, of 6 elemental metals and nearly all from one laboratory, by 39% on average (12 too low), where our limit for passing is 50%, and gave about half of the one magnet's. It differed from 12 less certain values by a factor of 1.5 on average. An earlier study of this model missed a stricter limit on more films. Lines are unchecked. No compound has a firm check. The indices count a conventional cell whose a, b and c are 2.86, 2.86 and 3.54 Å. Its lattice has imaginary harmonic phonons at 295 K in r²SCAN, PBEsol and r²SCAN with spin–orbit coupling, of up to 2.3i meV. Whether the real crystal keeps this structure wasn't calculated."], "members": [{"member": "(001), with the current along [100]", "RPBE": 7.33}, {"member": "(001), with the current at right angles to [100]", "RPBE": 7.33}, {"member": "(100), with the current along [010]", "RPBE": 8.29}, {"member": "(100), with the current at right angles to [010]", "RPBE": 9.39}, {"member": "(110), with the current along [001]", "RPBE": 7.05}, {"member": "(110), with the current at right angles to [001]", "RPBE": 5.94}, {"member": "(101), with the current along [010]", "RPBE": 6.5}, {"member": "(101), with the current at right angles to [010]", "RPBE": 7.02}, {"member": "(111), with the current along [1-10]", "RPBE": 7.17}, {"member": "(111), with the current at right angles to [1-10]", "RPBE": 7.88}]}]}